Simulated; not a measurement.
{"formula": "NiRh4IrGa2", "space_group": "P4/mmm", "property": "Bader charges", "method": {"name": "r²SCAN, with Bader's analysis of the density", "program": "our DFT code", "known_error": "In our tests on over 100 crystals, our DFT code's and VASP's mean charges of an element differed by 0.01 e in the median, and by about 0.3 e at most, in perchlorates, where our DFT code's match a calculation with all the electrons."}, "notes": ["Sites are numbered by element in the order of the structure's list, and are given only where an element's atoms differ by 0.05 e or more.", "A Bader charge is not an oxidation state: in a salt it's usually smaller, and in an alloy it also counts how the atoms share the space.", "Our own script averages the atoms' charges, and gives any maximum of the density on a bond between two like atoms of a non-metal or metalloid to those atoms.", "Electrons between the atoms, as in an electride, count as an atom's unless the density has a maximum there.", "The values leave out spin–orbit coupling.", "The remaining notes are on the crystal's structure and ground state.", "r²SCAN can give a metal moments that are too large, or that the real one lacks, and can choose the wrong order."], "caution": "The crystal's structure or ground state is in some doubt; see the notes after the results.", "structure": {"cell": {"a": 3.89, "c": 7.104}, "sites": [["Ni", "1a", 0, 0, 0], ["Rh", "4i", 0, 0.5, 0.2417], ["Ir", "1d", 0.5, 0.5, 0.5], ["Ga", "1b", 0, 0, 0.5], ["Ga", "1c", 0.5, 0.5, 0]], "relaxed_in": "r²SCAN", "starting_structure": "a calculated one from the Open Quantum Materials Database"}, "values": {"mean_charges_e": {"Ni": 0.21, "Rh": -0.3, "Ir": -0.36, "Ga": 0.67}, "charges_of_unlike_sites_e": {"Ga1": 0.77, "Ga2": 0.57}, "mean_basin_volumes_Å3": {"Ni": 10.6, "Rh": 14.8, "Ir": 16.3, "Ga": 10.7}}, "ground_state": {"method": "r²SCAN", "program": "our DFT code", "energy_above_hull_meV_per_atom": 103, "magnetic_order": "antiferromagnetic", "kind_of_order_is_decided_in_this_method": false}, "notes_on_the_results": {"notes": ["The remaining notes are on the crystal's structure and ground state.", "The magnetic order is undecided, since the lowest states are too close to rank with confidence."]}, "run_times": {"this_property": ["Our DFT code, r²SCAN single point with Bader charges (16 atoms, 400 k-points, spin-polarised): 40 s on 16 vCPUs (AMD EPYC)."]}}